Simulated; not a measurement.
{"formula": "Ca2CuO3", "space_group": "Immm", "property": "the elastic constants, and the bulk, shear and Young's moduli", "method": {"name": "small strains, starting from the crystal as relaxed in revPBE+D3", "program": "our DFT code", "run_in": "revPBE+D3", "as_run": ["Our DFT code strained the relaxed crystal, in revPBE+D3."], "by_quantity": ["bulk modulus: revPBE+D3, Hill's mean"], "in_general": "The cell is strained slightly along each independent direction, its atoms are relaxed, and the elastic constants are read from the stresses, in the ground state's own method and magnetic order. The moduli are Hill's means for a dense polycrystal at 0 K. They say how a perfect crystal gives at first, and nothing of when it yields or breaks. Our DFT code, VASP or ABINIT gives the forces and stresses, and our own scripts fit the constants to them. Outside our DFT code they also relax the atoms, and they correct VASP's stress for its cutoff."}, "notes": ["Our DFT code strained the relaxed crystal, in revPBE+D3."], "structure": {"cell": {"a": 3.219, "b": 3.798, "c": 12.109}, "sites": [["Ca", "4i", 0, 0, 0.3505], ["Cu", "2a", 0, 0, 0], ["O", "2d", 0.5, 0, 0.5], ["O", "4i", 0, 0, 0.1612]], "relaxed_in": "revPBE+D3", "starting_structure": "a measured one from the Crystallography Open Database"}, "values": {"bulk_modulus_in_GPa": 116, "shear_modulus_in_GPa": 67, "Young's_modulus_in_GPa": 170}, "notes_on_the_results": {"notes": ["Elastic constants in GPa (atoms relaxed under strains of about 1%, x along a and y in the plane of a and b, averaged over magnetic domains): C₁₁ = 180, C₁₂ = 32.3, C₁₃ = 43.0, C₂₂ = 265, C₂₃ = 113, C₃₃ = 269, C₄₄ = 104, C₅₅ = 44.3, C₆₆ = 41.3.", "A polycrystal, by Hill's mean: bulk modulus 116 GPa, shear modulus 67.4 GPa, Young's modulus 170 GPa, Poisson's ratio 0.26."]}, "run_times": {"this_calculation": ["Our DFT code, revPBE+D3 relaxation in a fixed cell for the elastic constants, 13 runs (24 atoms, 392 k-points, spin-polarised): from 60 s (2 steps) to 6.8 min (5 steps) on 16 vCPUs, summing to 40 min."]}}